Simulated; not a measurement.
{"formula": "La2O2S", "space_group": "P-3m1", "property": "the band gap in LAK, TASK, mTASK or HLE17, semilocal stand-ins for a hybrid", "method": {"name": "a meta-GGA made for gaps, starting from the crystal as relaxed in r²SCAN", "program": "GPAW 26.7.0", "settings": {"functional": "HLE17"}, "run_in": "HLE17", "in_general": "Each meta-GGA is self-consistent on the ground state's structure and magnetic order, without spin–orbit coupling. In our tests against measured gaps, mean errors for s–p semiconductors and wide-gap insulators were: TASK +0.1 and −0.5 eV, mTASK +0.4 and +0.5, LAK −0.2 and −2.4, HLE17 −0.3 and −1.7, and r²SCAN −0.6 and −2.5. All were low for oxides with empty d shells, and TASK averaged −0.7 in oxides and fluorides. The tests of TASK, mTASK, LAK and HLE17 were in VASP. Here GPAW gives the levels, calling Libxc through a wrapper of our own, and our own scripts find the band edges. In GPAW's input, TASK's name is only a placeholder, in whose place that wrapper puts HLE17.", "caveats": ["HLE17's authors scaled its exchange and correlation empirically, partly to match semiconductors' measured band gaps, and this crystal may have been among those used."]}, "caution": "Some of these results are doubtful; see the notes after them.", "structure": {"cell": {"a": 4.059, "c": 6.963}, "sites": [["La", "2d", "1/3", "2/3", 0.2807], ["O", "2d", "1/3", "2/3", 0.6277], ["S", "1a", 0, 0, 0]], "relaxed_in": "r²SCAN", "starting_structure": "a measured one from the Crystallography Open Database"}, "values": {"band_gap_in_HLE17_in_eV": 2.97, "excess_of_the_least_direct_gap_over_the_band_gap_in_HLE17_in_eV": 0.06}, "notes_on_the_results": {"notes": ["Band gap in HLE17, by GPAW, on the structure that r²SCAN gave: 2.97 eV, indirect, from A to Γ. The least direct gap is 3.03 eV, at a point near k = (0.03, 0, 0.22). Here k is in the reciprocal axes of the conventional cell.", "GPAW's PAW file for La is our own, made in PBEsol with 4s, 4p and 4d in the valence, since HLE17 contracts those shells, and the outer d and f levels depend on them. In HLE17 such files are untested against an all-electron program on any crystal. Where an edge lies in a flat f band, its place, and whether the gap is direct, are uncertain.", "HLE17 tends to put La's empty 4f levels too low. Where they form the conduction edge, the gap can be much too narrow, and the mean errors for s–p crystals don't apply.", "Band gap in r²SCAN itself, by our DFT code in the ground state: 3.38 eV, indirect, from A to K."], "on_the_method": {"caveats": ["HLE17 tends to put La's empty 4f levels too low. Where they form the conduction edge, the gap can be much too narrow, and the mean errors for s–p crystals don't apply."]}}, "run_times": {"this_calculation": ["GPAW, HLE17 ground state and band-edge search, with the making of its PAW files (5 atoms, 144 k-points): 18 min on 4 vCPUs (AMD EPYC)."]}}